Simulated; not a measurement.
{"formula": "SrAg2FeF8", "space_group": "P2/m", "property": "magnetic ground state among collinear orders", "method": {"name": "r²SCAN+U (U = 2.5 eV on Fe)", "program": "dft", "known_error": "On oxides and halides with a U in our tests, it told rightly whether a magnet has a net moment or is an antiferromagnet in 158 of 184, missed measured ordered moments by 0.3 μB on average, and gave an order to 10 of 11 that really have none. Its competing phases and elements may have used one too. Put on one zero, their energies agreed within 0.13 meV per atom in nine of ten, but about one magnetic run in fifty ended in another state."}, "notes": ["The moments are spins alone, and a site's is that within a sphere whose radius is about 0.4 of its atom's shortest bond.", "A label such as F1 counts that element's sites, in the structure's order."], "caution": "Some of these results are doubtful; see the notes after them.", "values": {"magnetic_order": "antiferromagnetic", "kind_of_order_is_decided_in_this_method": true, "net_moment_μB_per_formula_unit": 0.0, "site_moments_μB": {"Ag": [0.32, -0.32], "Fe": [4.08, -4.08], "F1": [0.11, -0.11], "F3": [0.09, -0.09]}, "list_of_orders": [{"order": "the ground state's order (spins opposed in all of the Fe–Fe pairs at 4.51 Å, all at 5.36 Å and none at 7.11 Å)", "energy_meV_per_magnetic_atom": -28}, {"order": "parallel spins on Fe with Ag opposed", "energy_meV_per_magnetic_atom": -24}, {"order": "spins opposed in none of the Fe–Fe pairs at 4.51 Å, all at 5.36 Å and all at 7.11 Å", "energy_meV_per_magnetic_atom": -13.1}, {"order": "spins opposed in all of the Fe–Fe pairs at 4.51 Å, all at 5.36 Å and all at 7.11 Å", "energy_meV_per_magnetic_atom": -12.9}, {"order": "parallel spins", "energy_meV_per_magnetic_atom": 0}]}, "structure": {"cell": {"a": 4.524, "b": 7.098, "c": 5.365, "beta": 95.77}, "sites": [["Ag", "2i", 0, 0.2602, 0], ["Sr", "1g", 0.5, 0, 0.5], ["Fe", "1h", 0.5, 0.5, 0.5], ["F", "2m", 0.0268, 0, 0.2402], ["F", "2n", 0.1283, 0.5, 0.2758], ["F", "4o", 0.3924, 0.2948, 0.7139]], "relaxed_in": "r²SCAN+U (U = 2.5 eV on Fe)", "starting_structure": "a calculated one from the Alexandria database"}, "ground_state": {"method": "r²SCAN+U", "program": "dft", "energy_above_hull_meV_per_atom": 59}, "notes_on_the_results": {"notes": ["By their coarse meshes of k-points, the list's energies can be several meV off.", "Spins are opposed in all of the Fe–Fe pairs at 4.52 Å and in all at 5.37 Å. The spins form alternating (1 0 −1) layers, 3.6 Å apart.", "This is the lowest state found from ten collinear starts. The list's distances and energies, per Fe, are from rougher runs with fewer k-points, on the structure relaxed from parallel spins. With the two compared states relaxed and with the full k-points, this state lies 4.2 meV per Fe below the state whose large Fe spins are parallel. The list leaves out further states, from −12.8 up.", "The electrons with a U may settle in several states, and this is the lowest that a search found in this cell.", "The crystal has moments on Ag, which has no U, and in our tests on such compounds the gap in r²SCAN+U was typically a third of HSE06's."]}}